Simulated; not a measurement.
{"formula": "Fe2Co3Ga", "space_group": "P-3m1", "property": "orbital make-up of the electronic states", "method": {"name": "r²SCAN, with Löwdin's projections of the states", "program": "our DFT code", "known_error": "In our tests on 61 crystals, our DFT code and VASP agreed within 0.05 eV on a centre and 1 point on a share nine times in ten, but another choice of orbitals often changes a share by 10 to 60% of itself, and typically moves a centre by 0.1 eV, or by 0.3 for an early metal's d and 0.7 for a metal's p."}, "notes": ["Our DFT code projects the states on free atoms' orbitals, made orthogonal by Löwdin's method, and our own script averages over energy, so counts and shares are approximate.", "A shell's centre is the mean energy of the middle 80% of its filled states, over all its element's atoms, and its marks are the means around their 10% and 90% points. Its count includes its share of the bonds, so a formally empty shell has one too.", "Energies are from the Fermi level, and states are counted down to −12 eV, or −17 for Ga 4s and Ga 4p. A shell may have gaps between its marks, so its centre is a mean and needn't be a level. Weight in a distant band can pull a mark far out, and the centre too.", "Densities of states are of both spins, and are converged to about 5%, except beside narrow peaks and in dips. Those at the Fermi level are averaged over about 0.1 eV, so beside a steep edge they take in its tail.", "The rest of the states lies in shells that aren't named, such as most elements' outer s, or in no orbital, as between the atoms. Most metals' empty p shells aren't projected on, so their neighbours' counts and shares take in part of that weight.", "The remaining notes are on the crystal's structure and ground state.", "r²SCAN can give a metal moments that are too large, or that the real one lacks, and can choose the wrong order."], "structure": {"cell": {"a": 4.011, "c": 9.839}, "sites": [["Fe", "1a", 0, 0, 0], ["Fe", "1b", 0, 0, 0.5], ["Fe", "2d", "1/3", "2/3", 0.169], ["Co", "2c", 0, 0, 0.2455], ["Co", "2d", "1/3", "2/3", 0.4168], ["Co", "2d", "1/3", "2/3", 0.9212], ["Ga", "2d", "1/3", "2/3", 0.6665]], "relaxed_in": "r²SCAN", "starting_structure": "a calculated one from the Alexandria database"}, "values": {"filled_shells": {"Fe 3d": {"electrons_per_atom": 6.6, "centre_eV": -3.22, "lower_mark_eV": -5.1, "upper_mark_eV": -1.5}, "Co 3d": {"electrons_per_atom": 7.9, "centre_eV": -2.3, "lower_mark_eV": -4.4, "upper_mark_eV": -0.8}, "Ga 4s": {"electrons_per_atom": 1.3, "centre_eV": -7.76, "lower_mark_eV": -9.7, "upper_mark_eV": -3.3}, "Ga 4p": {"electrons_per_atom": 2.8, "centre_eV": -4.03, "lower_mark_eV": -6.8, "upper_mark_eV": -1.2}}, "states_at_the_fermi_level_per_eV_per_atom": 0.19, "mean_states_per_eV_per_atom_in_ranges_from_the_fermi_level": {"−1.5 to 0 eV": 0.9, "−0.3 to 0 eV": 0.35, "0 to 0.3 eV": 0.15, "0 to 1.5 eV": 0.67}, "shares_at_the_fermi_level_percent": {"Co 3d": 44, "Ga 4p": 17, "Fe 3d": 13, "Ga 4s": 3, "the rest": 22}, "states_at_the_fermi_level_per_eV_per_atom_of_its_element": {"Fe 3d": 0.076, "Co 3d": 0.17, "Ga 4s": 0.036, "Ga 4p": 0.2}}, "ground_state": {"method": "r²SCAN", "program": "our DFT code", "energy_above_hull_meV_per_atom": 0, "magnetic_order": "ferromagnetic"}, "notes_on_the_results": {"notes": ["Within 1.5 eV of the Fermi level the density of states, per eV and atom and averaged over about 0.1 eV, is highest (1.85) at the lower end of that range. Within 1.5 eV of the Fermi level it is lowest (0.14) at +0.15 eV."]}, "run_times": {"this_property": ["Our DFT code, r²SCAN single point with density of states (12 atoms, 400 k-points, 2,527-point k-mesh for the density of states, spin-polarised): 59 s on 16 vCPUs (AMD EPYC)."]}}